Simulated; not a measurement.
{"material": "amorphous La₀.₈Hf₀.₂O₁.₃₇N₀.₁₅ on 4H-SiC", "family": "amorphous insulators on GaN and silicon carbide", "design": {"channel": "4H-SiC", "host": "La", "guest": "Hf", "share": 0.2, "nitrogen": 0.1}, "what": "one cell of amorphous La₀.₈Hf₀.₂O₁.₃₇N₀.₁₅", "formula": "Hf7La29N5O50", "method": "Quenched from the melt with the learned potential PET-MAD, which also gave the vibrations, and relaxed with its cell in r²SCAN (our DFT code). The gap with vibrations is from one snapshot, so its difference from the gap at rest is noisy. A gap is at Γ. It passes over one filled level for every 20 anions, and up to as many empty ones that are spread over fewer than ten atoms. The optical permittivity is from r²SCAN in VASP.", "check_against_measurements": {"summary": "Barriers for holes were compared with 18 photoemission values from three groups, mostly of simple oxides on GaN. A change of insulator within one group's values was 0.63 eV off, against 1.03 eV for predicting no change, but among the metal oxides alone it was hardly better than predicting no change. Barriers for electrons failed the same check (1.6 eV off, no better than no change), and oxynitrides, the interface's own dipole and the other properties are unchecked.", "properties": {"barrier for holes": {"bar": "missed, with an error in a change of 0.63 eV, where 0.5 was allowed and predicting no change gives 1.03", "least_change_taken_as_resolved": "0.65 eV"}}, "failed": {"barrier for electrons": "an error in a change of 1.63 eV, against a bar of 0.50 and 1.60 for predicting no change"}}, "known_limit": "Against 12 measured cases on GaN and SiC, ten of this method's conduction edges were within about 0.8 eV, as often high as low. MgO's was about 3 eV too low, and that of an oxide of Al and Ti 1.5 eV too high. So a change in the barrier for electrons between insulators was no better than predicting none.", "caveats": ["By our own rule, a cell is partly crystallised if its cations' strongest Bragg peak is over half a perfect crystal's. Glassy ones have 0.15 to 0.4 of it, and some lie between.", "The hybrid's gaps of these glasses can miss those of real films by about 2 eV either way. Silica's is 9.9 eV against a measured 8.9 (Afanas'ev and Stesmans, 2000), and MgO's barriers on GaN are 2.3 eV for holes and 0.1 for electrons, against a measured 1.2 and 2.8 (Supardan and colleagues, 2019)."], "quench_ps": 13.8, "partly_crystallised": true, "density_g_cm3": 7.026, "optical_permittivity_zz": 4.699, "gap_ev": {"r2scan": 3.035, "hse06": 3.808, "dielectric_dependent_pbe0": 4.26, "dielectric_dependent_pbe0_with_vibrations": 3.86}, "cations": {"Hf": {"anions_around": 6.143, "median_bond_angstrom": 2.105}, "La": {"anions_around": 6.828, "median_bond_angstrom": 2.508}}, "largest_force_left_ev_angstrom": 0.047, "structure_from_learned_potential": {"lattice_angstrom": [[11.359, 0.0, 0.0], [0.0, 11.359, 0.0], [0.0, 0.0, 11.359]], "sites_fractional": [["La", 0.3767, 0.9662, 0.1016], ["La", 0.3974, 0.8652, 0.7826], ["N", 0.715, 0.2413, 0.0383], ["O", 0.0841, 0.0321, 0.4279], ["La", 0.2016, 0.6878, 0.5984], ["O", 0.2004, 0.4405, 0.2876], ["La", 0.7077, 0.8081, 0.8647], ["O", 0.4733, 0.0053, 0.4477], ["La", 0.3974, 0.818, 0.368], ["La", 0.5319, 0.6858, 0.0678], ["N", 0.9575, 0.7913, 0.8878], ["O", 0.7234, 0.5957, 0.9701], ["La", 0.0103, 0.4236, 0.3825], ["La", 0.1544, 0.7515, 0.9742], ["O", 0.9463, 0.6213, 0.3618], ["O", 0.8583, 0.0193, 0.6418], ["O", 0.261, 0.9304, 0.9343], ["Hf", 0.266, 0.5919, 0.2108], ["O", 0.2609, 0.492, 0.6272], ["O", 0.0816, 0.0587, 0.076], ["La", 0.824, 0.2077, 0.8403], ["O", 0.4719, 0.142, 0.9671], ["O", 0.9143, 0.4707, 0.0412], ["O", 0.0252, 0.2635, 0.8856], ["N", 0.7475, 0.0222, 0.1738], ["O", 0.6901, 0.6734, 0.2622], ["O", 0.2798, 0.304, 0.8157], ["O", 0.3905, 0.7517, 0.5651], ["La", 0.9114, 0.9526, 0.0496], ["O", 0.5499, 0.3479, 0.3454], ["Hf", 0.6316, 0.0735, 0.035], ["La", 0.4771, 0.2354, 0.7675], ["La", 0.9572, 0.1535, 0.5197], ["La", 0.8828, 0.6444, 0.1614], ["O", 0.2533, 0.7079, 0.8016], ["Hf", 0.6973, 0.8655, 0.2461], ["O", 0.1077, 0.61, 0.1257], ["N", 0.7477, 0.6284, 0.7146], ["O", 0.6738, 0.1998, 0.697], ["La", 0.4418, 0.3157, 0.0874], ["O", 0.736, 0.8653, 0.4236], ["La", 0.1106, 0.4074, 0.0325], ["La", 0.2713, 0.0761, 0.5551], ["N", 0.512, 0.6583, 0.8485], ["O", 0.528, 0.8601, 0.2168], ["O", 0.1087, 0.51, 0.8541], ["O", 0.4526, 0.2438, 0.5425], ["O", 0.004, 0.7684, 0.5651], ["La", 0.9097, 0.5797, 0.8415], ["Hf", 0.4984, 0.1635, 0.3724], ["O", 0.9683, 0.2374, 0.307], ["O", 0.6005, 0.8521, 0.6932], ["O", 0.5817, 0.4796, 0.1197], ["O", 0.099, 0.1251, 0.6847], ["O", 0.2433, 0.24, 0.0798], ["O", 0.3293, 0.7444, 0.1212], ["O", 0.7755, 0.4328, 0.2318], ["Hf", 0.6128, 0.5126, 0.296], ["O", 0.4403, 0.5816, 0.294], ["O", 0.5374, 0.903, 0.9763], ["Hf", 0.7397, 0.4203, 0.0456], ["La", 0.1882, 0.1306, 0.9103], ["La", 0.8231, 0.6921, 0.5019], ["La", 0.771, 0.2112, 0.2498], ["O", 0.6666, 0.5425, 0.4665], ["O", 0.5243, 0.1302, 0.1969], ["O", 0.6829, 0.1644, 0.434], ["O", 0.7531, 0.0215, 0.9122], ["O", 0.3284, 0.2038, 0.3457], ["La", 0.3406, 0.5182, 0.8353], ["O", 0.7521, 0.8002, 0.0855], ["La", 0.0188, 0.914, 0.7093], ["O", 0.5164, 0.3988, 0.9061], ["La", 0.1154, 0.3476, 0.7035], ["O", 0.2111, 0.8977, 0.6332], ["O", 0.1458, 0.3, 0.5006], ["O", 0.3991, 0.0556, 0.7118], ["O", 0.5404, 0.4561, 0.6752], ["La", 0.6751, 0.348, 0.5501], ["La", 0.1533, 0.1425, 0.251], ["La", 0.3327, 0.3915, 0.4517], ["La", 0.0781, 0.838, 0.3567], ["O", 0.8979, 0.3543, 0.5534], ["Hf", 0.6294, 0.5193, 0.8228], ["O", 0.3143, 0.4983, 0.056], ["O", 0.2592, 0.9437, 0.2798], ["O", 0.7731, 0.404, 0.8558], ["O", 0.9765, 0.8263, 0.1919], ["La", 0.6566, 0.0095, 0.58], ["O", 0.2252, 0.6917, 0.367], ["La", 0.5584, 0.6594, 0.6084]]}, "structure_after_r2scan": {"lattice_angstrom": [[11.366, -0.268, -0.111], [-0.268, 11.29, -0.136], [-0.111, -0.136, 11.331]], "sites_fractional": [["La", 0.374, 0.969, 0.1175], ["La", 0.4049, 0.8618, 0.7948], ["N", 0.7135, 0.2501, 0.0313], ["O", 0.0779, 0.0471, 0.3868], ["La", 0.197, 0.6857, 0.5854], ["O", 0.1982, 0.4308, 0.2883], ["La", 0.7118, 0.8154, 0.8691], ["O", 0.4781, 0.0188, 0.458], ["La", 0.4218, 0.8212, 0.3783], ["La", 0.5331, 0.6891, 0.0728], ["N", 0.9549, 0.8035, 0.8968], ["O", 0.7074, 0.6033, 0.9719], ["La", 0.0238, 0.4355, 0.3982], ["La", 0.1514, 0.7589, 0.9836], ["O", 0.9655, 0.6212, 0.369], ["O", 0.8641, 0.9528, 0.5912], ["O", 0.2636, 0.9351, 0.9404], ["Hf", 0.2647, 0.5892, 0.2153], ["O", 0.238, 0.4854, 0.6121], ["O", 0.091, 0.9012, 0.1288], ["La", 0.822, 0.2193, 0.8471], ["O", 0.4688, 0.1424, 0.961], ["O", 0.9096, 0.4828, 0.0245], ["O", 0.027, 0.2371, 0.8942], ["N", 0.7516, 0.034, 0.1768], ["O", 0.6849, 0.6765, 0.2461], ["O", 0.2832, 0.3036, 0.8026], ["O", 0.3921, 0.7651, 0.5829], ["La", 0.9136, 0.9621, 0.0611], ["O", 0.5932, 0.3464, 0.3596], ["Hf", 0.6321, 0.0753, 0.0367], ["La", 0.4802, 0.2366, 0.7617], ["La", 0.9485, 0.1288, 0.4983], ["La", 0.885, 0.647, 0.1684], ["O", 0.2405, 0.7185, 0.7932], ["Hf", 0.7122, 0.8713, 0.2558], ["O", 0.1049, 0.6186, 0.1421], ["N", 0.7328, 0.646, 0.7192], ["O", 0.6785, 0.1944, 0.6936], ["La", 0.4335, 0.3117, 0.0827], ["O", 0.6571, 0.8338, 0.4389], ["La", 0.0943, 0.4006, 0.0251], ["La", 0.2647, 0.0675, 0.5369], ["N", 0.4987, 0.6635, 0.8529], ["O", 0.5356, 0.864, 0.2152], ["O", 0.1025, 0.4925, 0.8482], ["O", 0.4571, 0.245, 0.5385], ["O", 0.9894, 0.6993, 0.6389], ["La", 0.9133, 0.5955, 0.8159], ["Hf", 0.513, 0.1711, 0.3744], ["O", 0.9704, 0.2605, 0.2973], ["O", 0.5973, 0.869, 0.7081], ["O", 0.5744, 0.4716, 0.1231], ["O", 0.0835, 0.1106, 0.6712], ["O", 0.2305, 0.2123, 0.073], ["O", 0.3328, 0.74, 0.1307], ["O", 0.781, 0.4537, 0.2169], ["Hf", 0.6212, 0.5164, 0.298], ["O", 0.4455, 0.5641, 0.314], ["O", 0.5421, 0.9084, 0.9805], ["Hf", 0.7318, 0.4319, 0.0339], ["La", 0.211, 0.1241, 0.8808], ["La", 0.8411, 0.7223, 0.4899], ["La", 0.7684, 0.2341, 0.2482], ["O", 0.698, 0.5518, 0.4624], ["O", 0.5348, 0.1345, 0.1947], ["O", 0.7004, 0.1616, 0.4355], ["O", 0.7621, 0.0291, 0.9172], ["O", 0.3635, 0.2415, 0.3142], ["La", 0.3269, 0.5229, 0.834], ["O", 0.772, 0.8121, 0.091], ["La", 0.0179, 0.899, 0.7092], ["O", 0.507, 0.4022, 0.8962], ["La", 0.1084, 0.3333, 0.6903], ["O", 0.158, 0.886, 0.5529], ["O", 0.1709, 0.2692, 0.4876], ["O", 0.3491, 0.0606, 0.7238], ["O", 0.5378, 0.4648, 0.6573], ["La", 0.694, 0.3592, 0.5585], ["La", 0.1691, 0.19, 0.27], ["La", 0.3527, 0.4006, 0.4602], ["La", 0.1014, 0.85, 0.325], ["O", 0.9192, 0.3394, 0.5661], ["Hf", 0.6169, 0.5331, 0.8158], ["O", 0.3009, 0.4914, 0.0541], ["O", 0.2901, 0.9629, 0.3059], ["O", 0.7583, 0.4148, 0.8395], ["O", 0.8836, 0.8398, 0.3112], ["La", 0.6577, 0.0056, 0.5769], ["O", 0.2385, 0.6906, 0.3666], ["La", 0.5716, 0.678, 0.5926]]}, "run_times": ["r²SCAN and HSE06 on the channel's crystal in our DFT code (8 atoms): 8 s on 16 vCPUs (Intel Xeon).", "melt, quench and vibrations of the glass with PET-MAD, 6 runs (91 atoms): 1,690 to 2,629 s each on 4 vCPUs (AMD EPYC).", "r²SCAN relaxation of the glass in our DFT code, 6 runs (91 atoms): 607 to 926 s each on 16 vCPUs (AMD EPYC, Intel Xeon).", "levels of the glass in our DFT code, once with HSE06 and twice with dielectric-dependent PBE0, 6 runs (91 atoms): 350 to 591 s each on 16 vCPUs (AMD EPYC, Intel Xeon).", "melt and quench of the insulator on the channel with PET-MAD, 10 runs (268 atoms): 697 to 2,381 s each on 16 vCPUs (AMD EPYC, Intel Xeon).", "r²SCAN relaxation of the stack in our DFT code, 10 runs (364 atoms): 300 to 1,022 s each on 16 vCPUs (AMD EPYC)."]}